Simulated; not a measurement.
{"formula": "NiCuSb", "space_group": "F-43m", "property": "band gap", "method": {"name": "HSE06, without phonons or spin–orbit coupling, but for the values that name the coupling", "program": "dft", "known_error": "In our tests HSE06 closed several narrow gaps, of up to 0.3 eV, and an optical one of 0.75 eV. A zero can also be false where the real crystal has a lower symmetry."}, "structure": {"cell": {"a": 5.779}, "sites": [["Ni", "4a", 0, 0, 0], ["Cu", "4c", 0.25, 0.25, 0.25], ["Sb", "4d", 0.75, 0.75, 0.75]], "relaxed_in": "r²SCAN", "starting_structure": "a calculated one from the Open Quantum Materials Database"}, "values": {"band_gap_eV": 0.0, "band_gap_with_spin_orbit_eV": 0.0}, "ground_state": {"method": "r²SCAN", "program": "dft", "energy_above_hull_meV_per_atom": 75, "band_gap_eV": 0.0, "band_gap_with_spin_orbit_eV": 0.0, "magnetic_order": "none"}, "notes_on_the_results": {"notes": ["When HSE06 is made self-consistent with spin–orbit coupling, there is still no gap."]}, "run_times": {"this_property": ["HSE06 single point with band energies (3 atoms, 7×7×7 k-mesh, bands at 5 k-points): 11 s on 16 vCPUs (AMD EPYC).", "r²SCAN+SOC single point with band energies (3 atoms, 8×8×8 k-mesh, with a search for the band edges over many further k-points): 8 s on 4 vCPUs (Intel Xeon).", "HSE06+SOC single point with band energies (3 atoms, 7×7×7 k-mesh, bands at 3 k-points): 61 s on 16 vCPUs (AMD EPYC).", "Together these used 20 vCPU-minutes."]}}